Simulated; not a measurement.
{"formula": "La4IrPtAu2", "space_group": "P2/m", "property": "Bader charges", "method": {"name": "r²SCAN, with Bader's analysis of the density", "program": "our DFT code", "known_error": "In our tests on over 100 crystals, our DFT code's and VASP's mean charges of an element differed by 0.01 e in the median, and by about 0.3 e at most, in perchlorates, where our DFT code's match a calculation with all the electrons."}, "notes": ["Sites are numbered by element in the order of the structure's list, and are given only where an element's atoms differ by 0.05 e or more.", "A Bader charge is not an oxidation state: in a salt it's usually smaller, and in an alloy it also counts how the atoms share the space.", "Our own script averages the atoms' charges, and gives any maximum of the density on a bond between two like atoms of a non-metal or metalloid to those atoms.", "Electrons between the atoms, as in an electride, count as an atom's unless the density has a maximum there.", "The values leave out spin–orbit coupling."], "values": {"mean_charges_e": {"La": 1.52, "Ir": -1.86, "Pt": -1.69, "Au": -1.26}, "charges_of_unlike_sites_e": {"Au1": -1.3, "Au2": -1.22}, "mean_basin_volumes_Å3": {"La": 22.6, "Ir": 32.7, "Pt": 33.0, "Au": 34.9}}, "structure": {"cell": {"a": 7.391, "b": 4.272, "c": 7.576, "beta": 109}, "sites": [["La", "2m", 0.2508, 0, 0.7741], ["La", "2n", 0.2348, 0.5, 0.2235], ["Ir", "1a", 0, 0, 0], ["Pt", "1e", 0.5, 0.5, 0], ["Au", "1f", 0, 0.5, 0.5], ["Au", "1g", 0.5, 0, 0.5]], "relaxed_in": "r²SCAN", "starting_structure": "a calculated one from the Alexandria database"}, "ground_state": {"method": "r²SCAN", "program": "our DFT code", "energy_above_hull_meV_per_atom": 32, "magnetic_order": "none"}, "run_times": {"this_property": ["Our DFT code, r²SCAN single point with Bader charges (8 atoms, 384 k-points): 25 s on 16 vCPUs (Intel Xeon)."]}}